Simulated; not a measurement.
{"material": "amorphous SiO₂/largely crystalline HfO₂ with an oxide layer of 75% Gd and 25% Ba", "family": "dipole layers between amorphous silica and largely crystalline hafnia", "design": {"dopant": "Ba", "codopant": "Gd", "share": 75}, "added_cations_1e14_per_cm2": {"Ba": 1.81, "Gd": 5.44}, "method": "Learned potentials made this structure. NEP89 quenched the two films, and PET-MAD relaxed them, and then, with every mass set to 25 u, melted the middle of the stack at 5000 K, held it at 3200 K for 4.5 ps, cooled it to 1400 K in 9 ps and then to 100 K, and relaxed it. r²SCAN in VASP at 420 eV (PAW, Γ point, dipole correction) then relaxed it for up to 12 steps, towards 0.12 eV/Å. Atoms tagged 0 stayed where the potentials put them, and those tagged 2 moved as one body. A threshold shift is the vacuum step of a blank, which is the same stack with a layer of HfO₂, less this stack's. The learned potential is poor for open 4f shells, so it melted Y in place of Gd, and only the DFT relaxation tells the two apart. There Gd is trivalent, with its 4f electrons held in the core, so their levels are left out of the gap. Our DFT code has no PAW file of Eu, Gd or Yb with 4f in the core, so VASP calculated these cells. The undoped ones are our DFT code's.", "check_against_measurements": "This method missed its check: for six elements, differences between mean shifts were 0.32 V off, where 0.25 was allowed and predicting no change gives 0.44. That supports a large change's direction, and not its size. The other quantities are unchecked. No measured shift was compared for Ba. Measured with Gd alone, in other stacks: about −0.35 V from a cap of unknown dose, though +0.11 V without the gate's silicon overlayer (Caraveo-Frescas et al., Applied Physics Letters, 2012).", "limits": "There is no silicon channel, gate metal or fixed charge, and the layer was put at the interface by hand. The potentials have no explicit long-range electrostatics. PET-MAD's energies favour large dipoles more than r²SCAN's do, so it probably exaggerates differences between layers. The slab's free faces can set its gap. The melt's height is fixed by an assumed volume for each oxide, which the added thickness mostly repeats.", "note": "This is one small glass. Its step scatters from glass to glass by 0.6 to 1.2 V, depending on the layer, so only the mean of many is a prediction. A state's shares are of its weight inside VASP's PAW spheres, and another division would give other shares.", "zero_of_the_shifts": "The blank only adds HfO₂ to HfO₂, which should shift nothing, yet its vacuum step lies 0.26 ± 0.05 V from that of the stack with no layer, for an unknown cause. So the zero of these shifts is unsure by about that much, and those from the blank were mostly more negative than the measured ones.", "threshold_shift_of_all_cells_V": {"mean": -0.857, "standard_error": 0.074, "cells": 128, "mean_from_the_stack_with_no_layer": -0.592}, "r2SCAN": {"vacuum_step_hafnia_less_silica_eV": -1.467, "slab_gap_eV": 3.717, "highest_filled_state_shares": {"O": 0.95, "Si": 0.0, "Hf": 0.01, "Gd": 0.03, "Ba": 0.0}, "lowest_empty_state_shares": {"O": 0.13, "Si": 0.0, "Hf": 0.85, "Gd": 0.02, "Ba": 0.0}, "threshold_shift_V": 0.92, "largest_force_left_eV_per_angstrom": 0.163, "dopants": {"Ba": {"effective_coordination_number": 5.75, "oxygen_bond_angstrom": 2.717, "share_of_its_oxygens_on_Si": 0.23, "share_of_its_oxygens_on_Hf": 0.85}, "Gd": {"effective_coordination_number": 5.19, "oxygen_bond_angstrom": 2.274, "share_of_its_oxygens_on_Si": 0.48, "share_of_its_oxygens_on_Hf": 0.64}}, "Si_O_Si_bridges": 41, "oxygens_on_one_Si": 14, "O_O_bonds": 0}, "structure_from_the_learned_potentials": {"cell_angstrom": [10.5, 10.5, 29.0], "elements": "O O Si Si O O O O O Si O O O Si Si Si O O Si O Si O O Si O Si O Si O O O O O O O Si Si O Si O Si Si Si O O O Si Si O Si O O O O Si O O Si O O O O O O Si O O O O O Si O Hf O O O O Hf Hf Hf O O O O O Hf O Hf O Hf O O O O Hf Hf O O Hf O O O Hf Hf Hf O O O O Hf O O Hf O O Hf Hf O O O O O O O O Hf O Hf O O O O Hf O O O Hf Hf O Hf O O Hf O O O O O O Gd O Gd O Gd O Gd O Gd O Ba Ba Gd O", "tags": "0101110001010011111010110011101101100000001000010100000110111011010100112212122211112121211122221212111212221122211211221221111211121221222112121111111111111111111", "positions_angstrom": [[4.548, 9.423, 6.051], [9.885, 3.601, 9.015], [1.286, 8.733, 8.66], [0.576, 2.604, 9.466], [9.995, 2.993, 15.406], [3.635, 0.522, 10.192], [8.358, 1.677, 8.221], [8.595, 7.397, 7.514], [8.01, 4.345, 7.326], [3.944, 6.706, 9.959], [7.079, 8.586, 5.561], [0.026, 1.75, 10.748], [4.397, 6.359, 8.438], [4.321, 5.8, 6.941], [3.047, 9.609, 10.781], [5.183, 9.75, 15.098], [9.047, 8.608, 10.006], [3.064, 6.598, 16.467], [9.14, 5.39, 11.287], [0.946, 1.65, 8.203], [9.338, 7.361, 9.014], [2.76, 8.645, 7.972], [5.97, 1.356, 9.465], [4.372, 4.337, 11.611], [8.089, 6.135, 5.335], [7.242, 4.876, 5.982], [2.742, 9.804, 12.331], [4.4, 1.797, 9.552], [3.717, 10.078, 15.764], [6.336, 0.711, 5.079], [8.84, 3.763, 11.523], [2.426, 6.185, 10.155], [6.229, 2.314, 7.118], [5.248, 4.028, 12.918], [2.812, 4.532, 12.09], [0.662, 1.818, 6.592], [0.393, 9.435, 5.985], [3.767, 2.085, 8.053], [6.037, 2.273, 5.521], [2.039, 2.406, 6.016], [8.977, 3.139, 7.79], [6.831, 1.205, 8.119], [0.742, 3.543, 14.493], [0.237, 0.528, 5.686], [6.647, 10.227, 7.498], [4.456, 2.57, 5.38], [3.451, 2.866, 6.636], [9.742, 2.502, 12.002], [1.895, 8.942, 5.544], [1.717, 4.972, 10.946], [9.952, 2.892, 6.507], [6.951, 3.549, 5.009], [3.434, 4.455, 6.918], [9.718, 8.455, 5.392], [8.378, 7.651, 5.927], [4.411, 3.085, 10.558], [1.691, 3.643, 9.979], [3.227, 8.516, 6.398], [0.44, 3.072, 12.968], [0.289, 5.456, 11.513], [9.835, 2.39, 19.106], [3.613, 6.975, 6.071], [8.232, 6.187, 12.334], [4.855, 5.741, 10.926], [6.135, 9.835, 6.001], [8.882, 5.981, 9.785], [0.512, 7.299, 8.837], [5.434, 8.209, 14.711], [0.296, 9.447, 7.598], [5.799, 5.492, 6.375], [5.883, 4.296, 14.404], [1.544, 9.432, 10.094], [1.49, 0.064, 22.461], [5.325, 8.818, 21.982], [9.071, 5.135, 18.699], [0.122, 0.068, 23.934], [1.62, 8.643, 18.214], [9.328, 1.814, 23.561], [1.49, 7.064, 22.46], [9.328, 8.812, 23.564], [7.522, 9.39, 12.996], [3.929, 5.079, 18.481], [4.324, 10.345, 19.658], [6.698, 6.976, 20.358], [5.37, 7.067, 23.94], [7.748, 7.55, 13.776], [8.182, 0.064, 23.989], [2.807, 6.92, 18.584], [2.602, 1.814, 22.177], [8.114, 6.895, 18.814], [9.538, 8.086, 17.854], [4.352, 8.283, 17.987], [0.123, 7.067, 23.934], [8.182, 3.564, 23.988], [4.075, 8.813, 23.565], [6.739, 7.064, 22.466], [8.915, 0.517, 16.035], [0.075, 5.32, 21.977], [0.131, 8.765, 19.64], [7.85, 1.814, 22.178], [1.932, 2.497, 15.061], [1.314, 1.133, 17.637], [5.204, 1.692, 19.836], [1.49, 3.564, 22.46], [8.107, 9.424, 17.019], [8.182, 7.063, 23.991], [5.371, 0.066, 23.938], [7.851, 5.315, 22.177], [1.431, 7.05, 20.256], [5.375, 5.382, 19.783], [7.853, 8.813, 22.178], [5.371, 3.566, 23.94], [4.074, 5.314, 23.566], [1.068, 10.343, 14.846], [6.499, 5.776, 18.053], [4.075, 1.813, 23.567], [5.395, 8.67, 19.774], [6.666, 5.722, 14.626], [0.076, 8.818, 21.977], [5.324, 5.319, 21.983], [8.042, 7.904, 15.766], [0.122, 3.565, 23.932], [2.93, 3.565, 23.988], [4.164, 7.049, 20.149], [9.463, 7.164, 20.245], [8.349, 1.288, 19.799], [6.162, 3.55, 20.32], [6.74, 0.063, 22.466], [6.912, 8.629, 18.398], [3.38, 2.08, 19.016], [9.684, 8.06, 13.475], [2.93, 0.064, 23.989], [0.203, 5.376, 19.8], [0.075, 1.819, 21.975], [2.604, 8.814, 22.174], [1.342, 3.724, 20.37], [9.326, 5.314, 23.562], [6.739, 3.564, 22.466], [5.324, 1.819, 21.982], [1.288, 1.901, 19.541], [6.679, 0.135, 20.448], [2.929, 7.064, 23.987], [0.285, 1.182, 15.967], [2.602, 5.314, 22.176], [1.316, 5.48, 18.132], [8.965, 1.265, 12.679], [3.971, 8.283, 10.412], [1.265, 0.039, 20.283], [4.709, 4.469, 15.555], [9.436, 9.507, 11.907], [9.16, 10.191, 19.1], [5.27, 6.675, 16.284], [5.153, 0.365, 13.884], [2.74, 4.479, 16.562], [6.877, 1.756, 18.563], [2.898, 0.648, 13.934], [6.803, 2.995, 14.705], [3.097, 10.202, 17.866], [6.444, 10.259, 16.011], [0.66, 7.561, 15.501], [7.937, 3.613, 17.017], [7.317, 0.924, 14.145], [1.196, 4.998, 14.922]]}, "structure_after_r2SCAN": {"cell_angstrom": [10.5, 10.5, 29.0], "elements": "O O Si Si O O O O O Si O O O Si Si Si O O Si O Si O O Si O Si O Si O O O O O O O Si Si O Si O Si Si Si O O O Si Si O Si O O O O Si O O Si O O O O O O Si O O O O O Si O Hf O O O O Hf Hf Hf O O O O O Hf O Hf O Hf O O O O Hf Hf O O Hf O O O Hf Hf Hf O O O O Hf O O Hf O O Hf Hf O O O O O O O O Hf O Hf O O O O Hf O O O Hf Hf O Hf O O Hf O O O O O O Gd O Gd O Gd O Gd O Gd O Ba Ba Gd O", "tags": "0101110001010011111010110011101101100000001000010100000110111011010100112212122211112121211122221212111212221122211211221221111211121221222112121111111111111111111", "positions_angstrom": [[4.548, 9.423, 6.051], [9.908, 3.591, 9.004], [1.286, 8.733, 8.66], [0.642, 2.641, 9.439], [10.162, 2.757, 15.373], [3.63, 0.544, 10.202], [8.358, 1.677, 8.221], [8.595, 7.397, 7.514], [8.01, 4.345, 7.326], [4.007, 6.727, 9.961], [7.079, 8.586, 5.561], [0.191, 1.751, 10.716], [4.397, 6.359, 8.438], [4.321, 5.8, 6.941], [3.088, 9.599, 10.744], [5.434, 9.497, 15.05], [9.068, 8.536, 10.021], [3.346, 6.308, 16.432], [9.216, 5.288, 11.224], [0.946, 1.65, 8.203], [9.343, 7.313, 9.005], [2.76, 8.645, 7.972], [5.971, 1.339, 9.465], [4.459, 4.337, 11.579], [8.089, 6.135, 5.335], [7.242, 4.876, 5.982], [2.792, 9.71, 12.301], [4.409, 1.804, 9.541], [3.961, 9.784, 15.716], [6.336, 0.711, 5.079], [8.947, 3.662, 11.511], [2.478, 6.255, 10.208], [6.229, 2.314, 7.118], [5.378, 3.976, 12.839], [2.897, 4.524, 12.063], [0.662, 1.818, 6.592], [0.393, 9.435, 5.985], [3.767, 2.085, 8.053], [6.037, 2.273, 5.521], [2.039, 2.406, 6.016], [8.977, 3.139, 7.79], [6.831, 1.205, 8.119], [0.89, 3.373, 14.475], [0.237, 0.528, 5.686], [6.647, 10.227, 7.498], [4.456, 2.57, 5.38], [3.451, 2.866, 6.636], [9.889, 2.424, 11.985], [1.895, 8.942, 5.544], [1.8, 4.979, 10.924], [9.952, 2.892, 6.507], [6.951, 3.549, 5.009], [3.434, 4.455, 6.918], [9.718, 8.455, 5.392], [8.378, 7.651, 5.927], [4.451, 3.105, 10.509], [1.766, 3.701, 9.894], [3.227, 8.516, 6.398], [0.579, 3.025, 12.932], [0.353, 5.41, 11.471], [10.069, 2.081, 19.072], [3.613, 6.975, 6.071], [8.305, 6.093, 12.25], [4.924, 5.757, 10.915], [6.135, 9.835, 6.001], [8.932, 5.899, 9.732], [0.512, 7.299, 8.837], [5.698, 7.976, 14.601], [0.296, 9.447, 7.598], [5.799, 5.492, 6.375], [6.13, 4.128, 14.282], [1.561, 9.417, 10.099], [1.81, -0.319, 22.33], [5.644, 8.435, 21.851], [9.378, 4.804, 18.542], [0.441, -0.315, 23.803], [1.89, 8.27, 18.15], [9.646, 1.431, 23.43], [1.809, 6.681, 22.329], [9.646, 8.429, 23.433], [7.783, 9.238, 12.985], [4.215, 4.717, 18.417], [4.633, 9.98, 19.621], [7.014, 6.598, 20.248], [5.69, 6.684, 23.809], [7.962, 7.388, 13.741], [8.501, -0.319, 23.859], [3.104, 6.57, 18.525], [2.921, 1.431, 22.047], [8.42, 6.55, 18.689], [9.81, 7.792, 17.763], [4.62, 7.969, 17.94], [0.442, 6.684, 23.804], [8.501, 3.182, 23.857], [4.394, 8.43, 23.434], [7.058, 6.681, 22.335], [9.162, 0.254, 16.007], [0.394, 4.937, 21.846], [0.405, 8.405, 19.536], [8.169, 1.431, 22.047], [2.094, 2.305, 14.998], [1.52, 0.878, 17.571], [5.474, 1.311, 19.732], [1.809, 3.181, 22.33], [8.36, 9.147, 16.987], [8.501, 6.68, 23.86], [5.69, -0.317, 23.808], [8.17, 4.932, 22.046], [1.726, 6.676, 20.168], [5.68, 5.016, 19.68], [8.172, 8.43, 22.047], [5.69, 3.183, 23.809], [4.393, 4.931, 23.435], [1.303, 10.139, 14.802], [6.786, 5.435, 17.972], [4.394, 1.43, 23.436], [5.697, 8.307, 19.682], [6.935, 5.526, 14.535], [0.395, 8.436, 21.847], [5.643, 4.936, 21.852], [8.257, 7.646, 15.74], [0.441, 3.182, 23.802], [3.249, 3.182, 23.857], [4.484, 6.678, 20.058], [9.764, 6.79, 20.117], [8.582, 0.955, 19.693], [6.493, 3.166, 20.193], [7.059, -0.32, 22.336], [7.195, 8.271, 18.322], [3.645, 1.677, 18.941], [9.901, 7.851, 13.453], [3.249, -0.319, 23.858], [0.488, 5.015, 19.683], [0.394, 1.436, 21.845], [2.923, 8.432, 22.043], [1.643, 3.365, 20.258], [9.646, 4.931, 23.432], [7.058, 3.182, 22.335], [5.643, 1.436, 21.851], [1.504, 1.546, 19.483], [6.985, -0.243, 20.339], [3.248, 6.681, 23.857], [0.503, 0.96, 15.909], [2.921, 4.932, 22.045], [1.615, 5.145, 18.064], [9.209, 1.129, 12.658], [4.05, 8.316, 10.357], [1.579, -0.345, 20.159], [5.005, 4.227, 15.488], [9.716, 9.37, 11.896], [9.457, 9.873, 19.038], [5.572, 6.438, 16.237], [5.404, 0.141, 13.869], [3.008, 4.164, 16.491], [7.12, 1.344, 18.424], [3.157, 0.496, 13.929], [7.042, 2.817, 14.524], [3.324, 9.902, 17.848], [6.68, 9.963, 16.002], [0.971, 7.353, 15.439], [8.088, 3.311, 16.944], [7.592, 0.711, 14.145], [1.376, 4.802, 14.939]]}, "run_times": ["melt and quench of 2 cells with the learned potential PET-MAD, 64 runs (163 atoms): 2,073 to 5,103 s each on 4 vCPUs (AMD EPYC, Intel Xeon).", "r²SCAN relaxation in VASP, 128 runs (163 atoms): 1,079 to 4,768 s each on 16 vCPUs (AMD EPYC, Intel Xeon).", "HSE06 single point in VASP, 4 runs (163 atoms): 1,829 to 2,457 s each on 16 vCPUs (AMD EPYC, Intel Xeon)."]}